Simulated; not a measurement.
{"formula": "CaLa2ThN4", "space_group": "I4/mmm", "property": "spin–orbit splittings at the band edges", "method": {"name": "r²SCAN with spin–orbit coupling", "program": "dft", "known_error": "In our tests on 11 semiconductors with no atom heavier than tellurium, r²SCAN's split-off energies were typically 5% under the measured ones (in Carrier and Wei, arXiv:cond-mat/0403409), while its gaps are usually too narrow, and its spin splittings have had only one test against measurement (Sakano et al., arXiv:1205.3005)."}, "notes": ["The bands, and so the gap, were made self-consistent with spin–orbit coupling, with no atom moved.", "The crystal has an inversion, which with time reversal keeps every level twofold, so no band's spins are split.", "Coordinates of k are in the reciprocal axes of the conventional cell.", "The remaining notes are on the crystal's structure and ground state.", "With spin–orbit coupling a gap in r²SCAN is usually too narrow, so it needn't be nearer the real one than the gap without."], "structure": {"cell": {"a": 5.153, "c": 10.711}, "sites": [["Ca", "2a", 0, 0, 0], ["La", "4d", 0, 0.5, 0.25], ["Th", "2b", 0, 0, 0.5], ["N", "4c", 0, 0.5, 0], ["N", "4e", 0, 0, 0.2746]], "relaxed_in": "r²SCAN", "starting_structure": "a calculated one from the Alexandria database"}, "values": {"r²SCAN_gap_without_the_coupling_eV": 0.51, "r²SCAN_gap_with_the_coupling_eV": 0.22, "valence_top_at": "zone-boundary point k = (0, 0, 1)", "conduction_bottom_at": "Γ", "valence_spin_splitting_meV": 0, "valence_spin_splitting_coefficient_α_eV_Å": 0, "conduction_spin_splitting_meV": 0, "conduction_spin_splitting_coefficient_α_eV_Å": 0}, "ground_state": {"method": "r²SCAN", "program": "dft", "energy_above_hull_meV_per_atom": 15, "magnetic_order": "none"}, "notes_on_the_results": {"notes": ["Without the coupling, neither edge is a threefold level that lies clear of the other bands, so no split-off energy is given.", "The remaining notes are on the crystal's structure and ground state.", "At its size, the gap in r²SCAN is typically 20 to 40% too narrow, by our tests, and can be under half the real one."]}, "run_times": {"this_property": ["r²SCAN+SOC single point with band energies (8 atoms, 147 k-points, with a search for the band edges over many further k-points): 23 s on 16 vCPUs (Intel Xeon)."]}}